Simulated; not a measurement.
{"formula": "CsYZnSe3", "space_group": "Cmcm", "property": "a U for most anions' p and metals' d shells, and the gap", "method": {"name": "ACBN0, starting from the crystal as relaxed in r²SCAN+rVV10", "program": "Octopus 16.4; Quantum ESPRESSO 7.5", "run_in": "PBEsol+U by ACBN0", "as_run": ["Octopus calculated a U, less its J, for each shell below, from its own orbitals and occupations by ACBN0, self-consistently in PBEsol, without spin or spin–orbit coupling and with no atom moved."], "by_quantity": ["band gap: PBEsol with ACBN0's U's"], "in_general": "ACBN0 gives most anions' p shells and most metals' filled or filling d shells a U, from their Hartree–Fock energy, self-consistently in PBEsol without spin–orbit coupling. Its orbitals aren't orthogonalised, which can change gaps by 1 eV. A magnet starts from its ground state's order, and its orbitals' states aren't searched. On 67 crystals, four magnetic, our tests missed measured gaps by 0.5 eV on average, and by up to 2.4. Octopus calculates the U's and the bands, and Quantum ESPRESSO checks the gap with the same U's. Our own scripts read the gaps from them."}, "notes": ["Octopus calculated a U, less its J, for each shell below, from its own orbitals and occupations by ACBN0, self-consistently in PBEsol, without spin or spin–orbit coupling and with no atom moved.", "The band edges were sought on the k-mesh, and at the ground state's own edges and nearest valleys."], "structure": {"cell": {"a": 4.129, "b": 15.784, "c": 10.908}, "sites": [["Cs", "4c", 0, 0.2589, 0.25], ["Y", "4a", 0, 0, 0], ["Zn", "4c", 0, 0.5409, 0.25], ["Se", "4c", 0, 0.946, 0.25], ["Se", "8f", 0, 0.3807, 0.5587]], "relaxed_in": "r²SCAN+rVV10", "starting_structure": "a measured one from the Crystallography Open Database"}, "values": {"band_gap_by_ACBN0_in_eV": 2.99, "mean_U_of_the_most_electronegative_anion's_p_shell_by_ACBN0_in_eV": 3.8}, "notes_on_the_results": {"notes": ["Hubbard U: Y 4d 0.27, Zn 3d 9.47, Se1 4p 3.89 and Se2 4p 3.82 eV. No other shell gets one. A state counts towards a U by its share on that shell, so the U is smaller, often by half, where the shell's band mixes with another.", "Band gap: those U's give 2.99 eV (Quantum ESPRESSO, which checks it, gives 3.02 eV). It is direct. In plain PBEsol, on the same structure, the gap is 2.06 eV."]}, "run_times": {"this_calculation": ["Octopus, PBEsol ACBN0 self-consistent DFT+U ground state with a second run without U (12 atoms, 16 k-points, 24×48×64 real-space grid): 20 min on 16 vCPUs (AMD EPYC)."]}}